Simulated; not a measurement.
{"formula": "Mg3Fe3O8", "space_group": "R-3m", "property": "plasma frequency and Fermi velocity", "method": {"name": "r²SCAN+U (U = 2.5 eV on Fe)", "program": "The DFT code and BoltzTraP2 26.3.1", "known_error": "In our tests on 28 metals, its plasma frequencies missed the measured ones by 13% in the median and were mostly too high, most of all in the magnets Fe and FeSn, at 1.7 and 2.6 times the measured."}, "notes": ["BoltzTraP2 interpolated the bands from 417 irreducible k-points. The sums over the Fermi surface are at 300 K, without spin–orbit coupling. The plasma frequency is Drude's, unscreened. All electrons are taken to have one mean free path λ, which isn't calculated. Correlations that make electrons heavier are left out.", "These figures depend on the U, and this method can leave a real Mott insulator metallic.", "These are the figures of the magnetic order that is given, and can change much with that order.", "The remaining notes are on the crystal's structure and ground state.", "r²SCAN+U can choose the wrong magnetic order, or give one to a crystal that really has none."], "caution": "Some of these results are doubtful; see the notes after them.", "structure": {"cell": {"a": 5.906, "c": 14.484}, "sites": [["Mg", "9d", 0.5, 0, 0.5], ["Fe", "3a", 0, 0, 0], ["Fe", "6c", 0, 0, 0.3689], ["O", "6c", 0, 0, 0.2421], ["O", "18h", 0.1555, 0.8445, 0.0801]], "relaxed_in": "r²SCAN+U (U = 2.5 eV on Fe)", "starting_structure": "a calculated one from the Alexandria database"}, "values": {"plasma_frequency_eV": 1.28, "rms_fermi_velocity_1e5_m_per_s": 1.98, "resistivity_times_mean_free_path_1e-16_ohm_m2": 61.4, "lowest_plasma_frequency_eV": 1.0, "highest_plasma_frequency_eV": 1.72, "resistivity_times_mean_free_path_along_best_axis_1e-16_ohm_m2": 37.0, "resistivity_times_mean_free_path_along_worst_axis_1e-16_ohm_m2": 91.4, "spin_polarisation_of_current_percent": -100}, "ground_state": {"method": "r²SCAN+U", "program": "dft", "energy_above_hull_meV_per_atom": 52, "magnetic_order": "ferrimagnetic", "kind_of_order_is_decided_in_this_method": false}, "notes_on_the_results": {"notes": ["The plasma frequency is 1.00 eV in the ab plane and 1.72 along c, with a root mean square of 1.28.", "The resistivity times λ is 91.4 × 10⁻¹⁶ Ω m² in the ab plane and 37.0 along c, with a harmonic mean of 61.4.", "The mean plasma frequency is 0.01 eV for the majority spin and 1.28 eV for the minority spin, which add in squares. In these sums the two spins have 0.00 and 0.17 states per eV and atom. With one relaxation time, the current's spin polarisation is 100%, in favour of the minority spin.", "In this method it has few carriers, whose number rests on a slight overlap of the bands, so these figures are only rough.", "The remaining notes are on the crystal's structure and ground state.", "The magnetic order is undecided, since the lowest states are too close to rank with confidence.", "The crystal comes out as a metal with its U, which suits insulators: a U favours moments, and an order of charges or orbitals that would open a gap can be missed."]}, "run_times": {"this_property": ["r²SCAN+U single point with band energies, 5 runs (14 atoms, 784 k-points, spin-polarised): from 15 s (bands at 65 k-points) to 37 s (bands at 417 k-points) on 16 vCPUs (AMD EPYC), summing to 2.1 min.", "BoltzTraP2, band interpolation and Boltzmann transport, 3 runs (14 atoms, 5 bands): from 3 s (65 irreducible k-points) to 4 s (417 irreducible k-points) on 4 vCPUs (AMD EPYC), summing to 10 s.", "Together these used 34 vCPU-minutes."]}}